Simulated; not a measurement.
{"material": "Ru(0001) on TaB(101) (CrB structure)", "family": "metal films on borides", "design": {"metal": "Ru(0001)", "substrate": "TaB(101)"}, "interface": "Ru(0001) on TaB(101) (CrB structure)", "metal_structure": "hcp", "model": "A clean film on a clean face, at 0 K. It is strained to a common cell with at least six of its atoms to a layer, and never to a smaller one or a multiple of that, even where the two lattices match, so it usually meets the face at many different sites. The work of adhesion is the work to part them, or twice the metal's surface energy if that is less. The contact angle follows from it by the Young–Dupré equation.", "method": "r²SCAN+rVV10 with PAW at 450 eV, in the DFT code. The learned potential PET-MAD searched for the face's reconstruction and the film's placing, and DFT relaxed the lowest that it found, with the ceramic's lower half held and the film's outer layers rigid. There is no dipole correction. Each material's crystal and surface energy, and an insulator's band edges, were calculated once beforehand, and aren't among this design's timed runs.", "check_against_measurements": {"summary": "The work of adhesion was compared with published wetting, mostly read at second hand (Samsonov 1973, Passerone 2006 and 2007, and others). Nearly all is of liquid drops, whose works were divided by 0.78, the median ratio of the liquids' measured tensions to the calculated surface energies. On 18 pairs, changes were 1.21 J/m² off, against 1.36 for predicting none. All 18 were calculated to wet fully, though 13 were measured at over 90°, perhaps on oxidised faces. Each value is then twice the metal's surface energy, whatever the substrate. With one disputed pair, Cu on TiB₂, the method is no better than predicting no change. The height is unchecked. Those pairs are all on TiB₂, ZrB₂ and HfB₂, so the other borides are unchecked, as are films of Sb, Bi and compounds.", "properties": {"work of adhesion": {"bar": "missed, with an error in a change of 1.21 J/m² where at most 0.45 was allowed, and 55% of signs right where 80% were needed", "least_change_taken_as_resolved": "1.3 J/m²"}}}, "work_of_adhesion_J_per_m2": 4.7, "work_to_part_J_per_m2": 4.7, "work_to_part_before_sides_relax_J_per_m2": 6.43, "work_to_part_by_PET_MAD_J_per_m2": 4.05, "given_back_as_sides_relax_J_per_m2": {"film": 1.46, "ceramic": 0.27}, "contact_angle_degrees": 63, "metal_surface_energy_J_per_m2": 3.24, "ceramic_surface_energy_mean_of_both_faces_J_per_m2": 3.74, "first_layer_above_highest_ceramic_atom_angstrom": 1.76, "first_layer_to_nearest_ceramic_atom": {"Ru–Ta": {"least_angstrom": 2.45, "mean_angstrom": 2.75, "film_atoms": 13, "film_atoms_near_the_least": 8, "near_means_within_angstrom": 0.35}, "Ru–B": {"least_angstrom": 2.11, "mean_angstrom": 2.57, "film_atoms": 13, "film_atoms_near_the_least": 7, "near_means_within_angstrom": 0.35}}, "in_the_top_angstrom_of_a_cell_of_the_bare_face": "4 B and 2 Ta", "area_angstrom2": 78.7, "film_principal_strains": [0.0296, -0.0653], "angle_as_laid_between_film_shortest_in_plane_bond_and_face_shortest_repeat_degrees": 15.2, "k_mesh": [3, 3, 1], "crystals": ["TaB is indexed in Cmcm, with a = 3.272 Å, b = 8.666 Å, c = 3.150 Å, as DFT relaxed it. It started from the Crystallography Open Database's entry 2310099, which PET-MAD relaxed first."], "structure_relaxed_by_PET_MAD": {"cell_angstrom": [[-9.084, 0.0, 0.0], [-4.542, -8.666, 0.0], [0.0, 0.0, 27.4]], "elements": ["Ta", "Ta", "Ta", "Ta", "B", "B", "B", "B", "Ta", "Ta", "Ta", "Ta", "B", "B", "B", "B", "Ta", "Ta", "B", "B", "Ta", "Ta", "B", "B", "Ta", "Ta", "Ta", "Ta", "B", "B", "B", "B", "Ta", "Ta", "Ta", "Ta", "B", "B", "B", "B", "Ta", "Ta", "Ta", "Ta", "B", "B", "B", "B", "Ta", "Ta", "Ta", "Ta", "B", "B", "B", "B", "Ta", "Ta", "Ta", "Ta", "B", "B", "B", "B", "Ru", "Ru", "Ru", "Ru", "Ru", "Ru", "Ru", "Ru", "Ru", "Ru", "Ru", "Ru", "Ru", "Ru", "Ru", "Ru", "Ru", "Ru", "Ru", "Ru", "Ru", "Ru", "Ru", "Ru", "Ru", "Ru", "Ru", "Ru", "Ru", "Ru", "Ru", "Ru", "Ru", "Ru", "Ru", "Ru", "Ru", "Ru", "Ru", "Ru", "Ru", "Ru", "Ru", "Ru", "Ru", "Ru", "Ru", "Ru", "Ru", "Ru", "Ru", "Ru"], "positions_angstrom": [[-8.434, -3.059, 5.518], [-3.892, -3.059, 5.518], [-6.163, -1.276, 5.521], [-1.621, -1.276, 5.521], [-8.414, -0.603, 5.5], [-3.872, -0.603, 5.5], [-6.143, -3.732, 5.5], [-10.686, -3.732, 5.5], [-7.248, -7.443, 6.586], [-11.79, -7.443, 6.586], [-4.977, -5.557, 6.587], [-9.519, -5.557, 6.587], [-7.236, -4.923, 6.371], [-2.694, -4.923, 6.371], [-4.965, -8.078, 6.371], [-9.507, -8.078, 6.371], [-8.359, -1.273, 7.738], [-3.816, -1.273, 7.738], [-8.364, -3.8, 7.72], [-3.822, -3.8, 7.72], [-6.088, -3.06, 7.738], [-10.63, -3.06, 7.738], [-6.093, -0.533, 7.721], [-1.551, -0.533, 7.721], [-4.916, -7.405, 8.835], [-9.458, -7.405, 8.835], [-7.187, -5.595, 8.835], [-11.729, -5.595, 8.835], [-4.916, -4.855, 8.835], [-9.458, -4.855, 8.835], [-7.187, -8.145, 8.835], [-11.729, -8.145, 8.835], [-8.299, -3.067, 10.021], [-3.76, -3.063, 9.997], [-6.026, -1.27, 10.022], [-1.482, -1.27, 10.02], [-8.292, -0.538, 10.019], [-3.746, -0.539, 10.014], [-6.025, -3.79, 10.026], [-10.569, -3.797, 10.002], [-7.101, -7.424, 11.125], [-11.656, -7.401, 11.105], [-4.846, -5.587, 11.077], [-9.384, -5.584, 11.085], [-7.104, -4.834, 11.12], [-2.574, -4.843, 11.081], [-4.825, -8.173, 11.109], [-9.367, -8.159, 11.094], [-5.968, -3.044, 12.371], [-10.518, -3.09, 12.33], [-8.221, -1.277, 12.395], [-3.675, -1.265, 12.35], [-5.946, -0.504, 12.234], [-1.401, -0.527, 12.286], [-8.213, -3.829, 12.268], [-3.689, -3.796, 12.23], [-4.72, -7.385, 13.31], [-9.319, -7.368, 13.279], [-7.01, -5.612, 13.36], [-11.61, -5.527, 13.35], [-4.725, -4.879, 13.23], [-9.323, -4.958, 13.298], [-6.984, -8.125, 13.389], [-11.576, -8.044, 13.361], [-4.542, -4.998, 15.347], [-7.098, -5.371, 15.814], [-7.994, -8.325, 15.37], [-8.409, -10.895, 15.496], [-9.44, -5.875, 15.358], [-10.274, -9.54, 14.344], [-10.875, -11.62, 15.542], [-11.787, -7.094, 15.425], [-12.659, -9.413, 15.215], [-13.147, -11.981, 14.44], [-14.629, -7.495, 15.627], [-15.069, -9.975, 14.418], [-10.987, -3.784, 15.419], [-9.442, -12.099, 17.575], [-7.421, -3.89, 17.713], [-8.094, -6.843, 17.601], [-8.844, -9.405, 17.584], [-9.811, -4.682, 17.636], [-10.514, -7.378, 17.619], [-11.297, -10.029, 17.559], [-12.23, -5.405, 17.537], [-13.001, -8.063, 17.566], [-13.771, -10.835, 16.904], [-5.609, -5.988, 17.692], [-6.356, -8.832, 17.643], [-16.087, -11.372, 17.686], [-4.63, -4.914, 19.772], [-7.076, -5.581, 19.772], [-7.775, -8.248, 19.772], [-8.474, -10.914, 19.772], [-9.522, -6.248, 19.772], [-10.221, -8.914, 19.772], [-10.92, -11.581, 19.772], [-11.968, -6.914, 19.772], [-12.666, -9.581, 19.772], [-13.365, -12.247, 19.772], [-14.414, -7.581, 19.772], [-15.112, -10.248, 19.772], [-11.269, -4.248, 19.772], [-9.522, -12.025, 21.9], [-7.426, -4.026, 21.9], [-8.124, -6.692, 21.9], [-8.823, -9.359, 21.9], [-9.871, -4.692, 21.9], [-10.57, -7.359, 21.9], [-11.269, -10.025, 21.9], [-12.317, -5.359, 21.9], [-13.016, -8.025, 21.9], [-13.715, -10.692, 21.9], [-5.679, -6.026, 21.9], [-6.378, -8.692, 21.9], [-16.16, -11.359, 21.9]]}, "structure_relaxed_by_DFT": {"cell_angstrom": [[-9.084, 0.0, 0.0], [-4.542, -8.666, 0.0], [0.0, 0.0, 27.4]], "elements": ["Ta", "Ta", "Ta", "Ta", "B", "B", "B", "B", "Ta", "Ta", "Ta", "Ta", "B", "B", "B", "B", "Ta", "Ta", "B", "B", "Ta", "Ta", "B", "B", "Ta", "Ta", "Ta", "Ta", "B", "B", "B", "B", "Ta", "Ta", "Ta", "Ta", "B", "B", "B", "B", "Ta", "Ta", "Ta", "Ta", "B", "B", "B", "B", "Ta", "Ta", "Ta", "Ta", "B", "B", "B", "B", "Ta", "Ta", "Ta", "Ta", "B", "B", "B", "B", "Ru", "Ru", "Ru", "Ru", "Ru", "Ru", "Ru", "Ru", "Ru", "Ru", "Ru", "Ru", "Ru", "Ru", "Ru", "Ru", "Ru", "Ru", "Ru", "Ru", "Ru", "Ru", "Ru", "Ru", "Ru", "Ru", "Ru", "Ru", "Ru", "Ru", "Ru", "Ru", "Ru", "Ru", "Ru", "Ru", "Ru", "Ru", "Ru", "Ru", "Ru", "Ru", "Ru", "Ru", "Ru", "Ru", "Ru", "Ru", "Ru", "Ru", "Ru", "Ru"], "positions_angstrom": [[-8.434, -3.059, 5.518], [-3.892, -3.059, 5.518], [-6.163, -1.276, 5.521], [-1.621, -1.276, 5.521], [-8.414, -0.603, 5.5], [-3.872, -0.603, 5.5], [-6.143, -3.732, 5.5], [-10.686, -3.732, 5.5], [-7.248, -7.443, 6.586], [-11.79, -7.443, 6.586], [-4.977, -5.557, 6.587], [-9.519, -5.557, 6.587], [-7.236, -4.923, 6.371], [-2.694, -4.923, 6.371], [-4.965, -8.078, 6.371], [-9.507, -8.078, 6.371], [-8.359, -1.273, 7.738], [-3.816, -1.273, 7.738], [-8.364, -3.8, 7.72], [-3.822, -3.8, 7.72], [-6.088, -3.06, 7.738], [-10.63, -3.06, 7.738], [-6.093, -0.533, 7.721], [-1.551, -0.533, 7.721], [-4.916, -7.405, 8.835], [-9.458, -7.405, 8.835], [-7.187, -5.595, 8.835], [-11.729, -5.595, 8.835], [-4.916, -4.855, 8.835], [-9.458, -4.855, 8.835], [-7.187, -8.145, 8.835], [-11.729, -8.145, 8.835], [-8.3, -3.059, 10.012], [-3.761, -3.059, 9.998], [-6.027, -1.265, 10.018], [-1.484, -1.266, 10.012], [-8.29, -0.533, 10.018], [-3.745, -0.533, 10.02], [-6.024, -3.789, 10.027], [-10.574, -3.796, 9.999], [-7.099, -7.416, 11.118], [-11.643, -7.394, 11.101], [-4.838, -5.581, 11.068], [-9.381, -5.583, 11.082], [-7.1, -4.828, 11.098], [-2.565, -4.837, 11.072], [-4.82, -8.163, 11.096], [-9.364, -8.157, 11.095], [-5.965, -3.031, 12.358], [-10.514, -3.069, 12.308], [-8.226, -1.273, 12.372], [-3.671, -1.252, 12.35], [-5.951, -0.508, 12.251], [-1.399, -0.509, 12.274], [-8.225, -3.818, 12.248], [-3.685, -3.787, 12.246], [-4.715, -7.362, 13.281], [-9.304, -7.371, 13.292], [-6.999, -5.572, 13.329], [-11.6, -5.531, 13.344], [-4.712, -4.848, 13.255], [-9.328, -4.92, 13.294], [-6.96, -8.084, 13.416], [-11.571, -8.056, 13.365], [-4.526, -5.083, 15.348], [-7.083, -5.497, 15.792], [-7.984, -8.389, 15.332], [-8.385, -10.94, 15.461], [-9.412, -5.86, 15.294], [-10.286, -9.553, 14.385], [-10.806, -11.779, 15.44], [-11.719, -7.123, 15.39], [-12.681, -9.434, 15.19], [-13.101, -11.925, 14.384], [-14.602, -7.561, 15.584], [-15.069, -9.982, 14.385], [-10.923, -3.783, 15.35], [-9.41, -12.141, 17.528], [-7.381, -3.943, 17.644], [-8.09, -6.902, 17.595], [-8.801, -9.484, 17.572], [-9.79, -4.754, 17.594], [-10.485, -7.435, 17.593], [-11.25, -10.104, 17.447], [-12.221, -5.473, 17.556], [-12.958, -8.123, 17.496], [-13.721, -10.913, 16.922], [-5.596, -6.093, 17.671], [-6.319, -8.857, 17.624], [-16.057, -11.417, 17.639], [-4.591, -4.973, 19.704], [-7.037, -5.64, 19.704], [-7.735, -8.306, 19.704], [-8.434, -10.973, 19.704], [-9.482, -6.306, 19.704], [-10.181, -8.973, 19.704], [-10.88, -11.639, 19.704], [-11.928, -6.973, 19.704], [-12.627, -9.639, 19.704], [-13.326, -12.306, 19.704], [-14.374, -7.639, 19.704], [-15.073, -10.306, 19.704], [-11.229, -4.306, 19.704], [-9.482, -12.084, 21.831], [-7.386, -4.084, 21.831], [-8.085, -6.751, 21.831], [-8.784, -9.417, 21.831], [-9.832, -4.751, 21.831], [-10.531, -7.417, 21.831], [-11.229, -10.084, 21.831], [-12.278, -5.417, 21.831], [-12.976, -8.084, 21.831], [-13.675, -10.75, 21.831], [-5.639, -6.084, 21.831], [-6.338, -8.75, 21.831], [-16.121, -11.417, 21.831]]}, "run_times": ["search of a film's placings with PET-MAD (116 atoms): 127 s on 16 vCPUs (AMD EPYC).", "r²SCAN+rVV10 relaxation of a slab, 6 runs (52 to 116 atoms): 45 to 1,739 s each on 16 vCPUs (AMD EPYC, Intel Xeon)."]}